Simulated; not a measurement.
{"formula": "NdNi2Sn2", "space_group": "I4/mmm", "property": "relaxed structure and formation energy", "method": {"name": "r²SCAN", "program": "our DFT code", "known_error": "On compounds of trivalent lanthanides with 4f in the core in our tests, it missed measured volumes by 1.5% and five formation enthalpies by 0.1 eV per atom on average. Its competing phases and elements may have used any of our builds. Put on one zero, their energies agreed within 0.13 meV per atom in nine of ten, but about one magnetic run in fifty ended in another state."}, "notes": ["A learned potential took the relaxation's first steps, and DFT finished it. No distortion of lower symmetry was looked for, except any that an order of spins or orbitals brings, so the crystal may be unstable against one.", "The values with spin–orbit coupling rest on a further run, with no atom moved. All the others leave it out. The coupling's change in the states at the Fermi level is from a coarse mesh of k-points, which in our tests left it up to 0.06 per eV per atom off.", "The hull is built from a list of measured and predicted phases of these elements, in the same method. Most of those were relaxed by a learned potential and then loosely by DFT, which in a few left the potential's cell as it was.", "The states at the Fermi level are averaged over about 0.1 eV.", "The formation energy is relative to double hcp Nd, ferromagnetic fcc Ni and grey Sn.", "A real form can lie above another if it is made at high pressure or temperature. DFT can also misrank two forms, as r²SCAN puts rutile above anatase, and hcp Co above bcc.", "Nd is calculated as trivalent, with its 4f electrons held in the core, so their moment and levels are left out. Its PAW file is pslibrary's, regenerated with an added f projector that was set by agreement with VASP.", "Holding 4f in the core leaves false steps in formation energy from one lanthanide to the next. The energy above the hull mostly cancels these steps. r²SCAN puts grey tin, the reference for Sn, about 0.1 eV per atom too far below white tin, the metal (against the real difference in Mehl et al., arXiv:2010.07168). So a metal's formation energy can be about 0.1 eV too high for each Sn atom, as our fit to measured intermetallics also finds, with a wide scatter. That changes its energy above the hull only where elemental Sn is a competing phase. A frozen 4f shell overstates the lanthanides' contraction.", "Its values with spin–orbit coupling are our DFT code's without it, plus the changes that VASP finds in r²SCAN, since our DFT code can't add it with our PAW files that hold 4f electrons in the core."], "structure": {"cell": {"a": 4.408, "c": 10.397}, "sites": [["Nd", "2a", 0, 0, 0], ["Ni", "4d", 0, 0.5, 0.25], ["Sn", "4e", 0, 0, 0.3623]], "relaxed_in": "r²SCAN", "before_relaxation": {"source": "a calculated one from the Materials Project", "space_group": "I4/mmm", "cell": {"a": 4.39, "c": 10.321}, "sites": [["Nd", "2a", 0, 0, 0], ["Ni", "4d", 0, 0.5, 0.25], ["Sn", "4e", 0, 0, 0.3622]]}}, "values": {"formation_energy_eV_per_atom": -0.499, "energy_above_hull_meV_per_atom": 49, "band_gap_eV": 0.0, "states_at_fermi_level_per_eV_per_atom": 0.67, "unenhanced_sommerfeld_coefficient_mJ_per_K2_per_mol_of_atoms": 1.58, "density_g_per_cm3": 8.2, "volume_Å3_per_atom": 20.2, "magnetic_order_without_4f_moments": "none", "formation_energy_with_spin_orbit_eV_per_atom": -0.497, "band_gap_with_spin_orbit_eV": 0.0, "states_at_fermi_level_with_spin_orbit_per_eV_per_atom": 0.67, "dimensions_of_bonding": 3, "is_polar": false, "nearest_neighbours_Å": {"Ni–Sn": 2.49, "Nd–Ni": 3.41}, "neighbours": {"Nd": "8 Ni at 3.41 Å and 8 Sn at 3.43 Å [2 more Sn at 3.77 Å]", "Ni": "4 Sn at 2.49 Å, 4 Ni at 3.12 Å and 4 Nd at 3.41 Å", "Sn": "4 Ni at 2.49 Å, 1 Sn at 2.86 Å and 4 Nd at 3.43 Å [1 more Nd at 3.77 Å]"}, "lowest_mixture_of_other_formulas": [{"formula": "NdNiSn2", "space_group": "Cmcm", "share_of_atoms": 0.533, "formation_energy_eV_per_atom": -0.639, "structure_is_by_analogy": true}, {"formula": "NdNi4Sn2", "space_group": "I4/mcm", "share_of_atoms": 0.467, "formation_energy_eV_per_atom": -0.389, "structure_is_from": "the Materials Project"}], "energy_above_that_mixture_meV_per_atom": 23}, "measured": ["Measured: volume 19.69 Å³/atom (diffraction)."], "notes_on_the_results": {"notes": ["The crystal lies 49 meV per atom above another structure of this formula, one from the Materials Project in space group P4/nmm. That structure has a formation energy of −0.548 eV per atom and 19.7 Å³ per atom, and is listed with 10 atoms in its primitive cell. On its own mesh of k-points, that structure's gap is zero in r²SCAN. The Materials Project or the COD lists a sample in that space group.", "The relaxed crystal is itself among the listed phases, one from the Materials Project, and the Materials Project or the COD lists a sample in its space group.", "No lower state came from starting with parallel or opposed spins. The first, coarse run had moments, which died in the relaxation."]}, "run_times": {"relaxation_and_ground_state": ["Our DFT code, r²SCAN single point, 13 runs: from 6 s (5 atoms, 400 k-points, light settings) to 25 s (10 atoms, 216 k-points, spin-polarised, light settings) on 4 vCPUs (AMD EPYC), summing to 2.8 min.", "Our DFT code, r²SCAN relaxation, 3 runs (5 atoms, 5 steps): from 19 s (400 k-points, spin-polarised) to 19 s (864 k-points) on 4 vCPUs (AMD EPYC), summing to 57 s.", "Our DFT code, r²SCAN single point with band energies (5 atoms, 512 k-points, bands at 199 k-points): 18 s on 4 vCPUs (AMD EPYC)."]}}